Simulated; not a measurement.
{"step": "CH2NH2* → CH2NH* + H*", "face": "C49-TiSi₂(021)", "about": "Part of a network of reactions for the thermal atomic layer deposition of TiSi2 on itself. The slab was cut from the crystal at rev-vdW-DF2's lattice (a = 3.537, b = 13.585, c = 3.572 Å), and is 8.6 Å thick, with its lowest 56% of atoms held and Si outermost. In rev-vdW-DF2 it had the lowest surface energy, by only 0.1%, of 34 endings of 9 low-index faces that aren't polar, each in its smallest cell, at chemical potentials midway between those of the film's equilibria with its two neighbouring solids. In rev-vdW-DF2's tests of this slab with Cl, CO and an adatom, a finer k-mesh than the energies' moved an energy of adsorption by up to 0.010 eV (0.7%), a wider cell (where the site was the same) by 0.01 eV (0.8%), and more held layers by 0.04 eV (3.3%), where the percentages are of those energies' mean size. By rev-vdW-DF2's static energies this ending would take up more Si even at the film's Si-poor limit, so a lone fragment here binds to a face that would probably be partly covered. The solid TiSi2 of a cycle's reactions is the usual form, against which this one's static energy is -0.015 eV an atom in rev-vdW-DF2. The film is taken to be this form of the crystal, though it may grow in another, or be amorphous.", "method": "Plane-wave PAW DFT in our DFT code. rev-vdW-DF2 made the structures and vibrations, from starts that learned potentials proposed, and r²SCAN+rVV10, optB88-vdW and RPBE are single points on those structures. optB88-vdW is close kin to rev-vdW-DF2, so their agreement shows little, and RPBE has no dispersion, so it binds large fragments too weakly. A star marks what is adsorbed. Each fragment is alone in its cell on a clean face, where a film that grows is crowded and rough. Energies are electronic, with no zero-point energy unless they say so. The slab is Ti30Si60, with its lowest 50 atoms held, in a cell of 1.36 nm² by 25 Å, with a dipole correction. Its k-mesh is 2×2 shifted for structures and 3×3 for energies, which are extrapolated from a Gaussian smearing of 0.2 eV. Each energy had a search for lower electronic states. rev-vdW-DF2's also tested for a magnet, and the other methods have spin only where it found one. Wavenumbers are with the slab held still, so by the reduced mass the stretch of a bond to one of its atoms is too low, by up to about half where that atom is much the lighter. Reactants and products are each at their lowest found, and apart, from runs that aren't among those timed here. Atoms count as bonded within 1.22 times the sum of their covalent radii plus 0.1 Å, and hollows of different stacking aren't told apart.", "search": "The learned potential PET-MAD began 18 scans and 40 guesses with the bonds half made, and refined the lowest, which it also tried at 24 other places. Another learned potential climbed from 32 copies of the lowest tops. DFT tried 3 of the lowest paths, and a lower one may exist. Moves between sites and conformers are taken to be faster than the step. One calculator jumped between all these structures, which is the likely cause of any warning on its trajectory's energy.", "known_errors": ["Against 15 barriers of small molecules on Ru, Rh, Ir and NiAl, derived from measurements (three are those of functionals that match molecular beams, one of them RPBE), the mean absolute error was 0.41 eV (46% of the mean size) in rev-vdW-DF2, 0.50 (55%) in r²SCAN+rVV10, 0.35 (39%) in optB88-vdW and 0.16 (18%) in RPBE. On average rev-vdW-DF2 put the 7 from the gas 0.56 eV (77%) too low, the 5 splittings on the surface 0.29 eV (31%) too low and the 3 recombinations 0.28 eV (22%) too high. In rev-vdW-DF2, 29 differences between them of over 0.2 eV (0.87 on average) were 58% off, and 86% had the right sign. So rev-vdW-DF2 missed our pass mark (0.2 eV and 25%, with differences under 50% off and 85% right in sign). RPBE met it. Trends between faces are barely tested. No measured case had a halogen, a precursor or a large ligand, or was on Mo or a silicide.", "A random 162 steps were searched again on PET-MAD alone, about three times as hard and from another seed. In rev-vdW-DF2 its top was over 0.1 eV lower (about 14% of a typical barrier) in 24, and that much higher in 11. Only 10 of the lower ones were converged saddles that lead to the products, and those were at most 0.5 eV lower.", "As a test of the program alone, VASP made r²SCAN+rVV10 single points on the same structures for 1099 steps of smaller fragments without spin. Its barriers differed from our DFT code's by a mean 0.004 eV (0.6% of their mean size), and by at most 0.03."], "outcome": "The top is a saddle that was converged on DFT's forces, with a negative curvature along its mode. DFT relaxations from its two sides gave the structures before and after it. Those could stop at 0.05 eV/Å, so either may be a shelf and no true minimum.", "top_above_the_reactants_eV": {"rev-vdW-DF2": 1.19, "r²SCAN+rVV10": 1.22, "optB88-vdW": 1.2, "RPBE": 1.32, "range": "0.13 eV, 11% of their mean size (0.03 eV without RPBE)"}, "reaction_energy_eV": {"rev-vdW-DF2": 0.1, "r²SCAN+rVV10": 0.04, "optB88-vdW": 0.05, "RPBE": 0.24, "range": "0.20 eV, 186% of their mean size (0.06 eV without RPBE)", "signs": "agree"}, "rates": {"about": "By transition-state theory, at kT/h over the highest in free energy of the top and the two sides, with no tunnelling, diffusion or count of equivalent paths. Where two fragments meet, a constant is per site, and is to be multiplied by both coverages. The adsorbate's atoms vibrate harmonically on a rigid slab, with imaginary modes and those under 50 cm⁻¹ raised to that, which understates the entropy of what is loosely bound.", "°C": [200, 300, 400], "forward": {"rev-vdW-DF2_zero_point_change_to_the_top_eV": -0.2, "rev-vdW-DF2_prefactor_over_the_top_at_300_°C_per_s": "5.0e+12", "log10_rate_constant_per_s": {"rev-vdW-DF2": [2.1, 4.0, 5.3], "r²SCAN+rVV10": [1.8, 3.7, 5.1], "optB88-vdW": [2.0, 3.9, 5.3], "RPBE": [0.7, 2.9, 4.4], "range": [1.4, 1.1, 0.9], "range_without_RPBE": [0.3, 0.3, 0.2]}}, "backward": {"rev-vdW-DF2_zero_point_change_to_the_top_eV": -0.03, "rev-vdW-DF2_prefactor_over_the_top_at_300_°C_per_s": "9.8e+12", "log10_rate_constant_per_s": {"rev-vdW-DF2": [1.6, 3.6, 5.1], "r²SCAN+rVV10": [0.7, 2.9, 4.4], "optB88-vdW": [1.0, 3.1, 4.6], "RPBE": [1.8, 3.7, 5.2], "range": [1.1, 0.8, 0.8], "range_without_RPBE": [0.9, 0.7, 0.7]}}}, "in_rev-vdW-DF2": {"apart": {"CH2NH2*": "C to 1 Si; N to 1 Ti", "CH2NH*": "C to 1 Si; N to 2 Ti", "H*": "H to 1 Si"}, "along_the_path": {"before": {"eV_against_the_top_on_the_structures_mesh": -0.75, "parting_N4–H6_Å": 1.03, "bonded": "C to 1 Si; N to 1 Ti"}, "top": {"eV_against_the_top_on_the_structures_mesh": 0.0, "parting_N4–H6_Å": 1.41, "bonded": "C to 1 Si; N to 2 Ti; H to 1 Ti"}, "after": {"eV_against_the_top_on_the_structures_mesh": -1.02, "parting_N4–H6_Å": 2.69, "bonded": "C to 1 Si; N to 2 Ti; H to 1 Si"}}, "at_the_top": {"bonds_to_the_slab_Å": {"C1–Si(s)": [1.92], "N4–Ti(s)": [2.29, 2.41], "H6–Ti(s)": [1.95]}, "own_bonds_Å": {"C1–H2": 1.1, "C1–H3": 1.1, "C1–N4": 1.5, "N4–H5": 1.03}, "bader_charge_e": -1.02, "bader_charges_e": {"C1": -0.35, "H2": 0.03, "H3": 0.03, "N4": -1.11, "H5": 0.36, "H6": 0.02}, "work_function_eV": {"clean": 4.95, "with_it": 4.54}, "d_band_centre_of_the_bonded_atoms_when_clean_eV": 1.01, "largest_move_of_a_slab_atom_Å": 0.95, "wavenumbers_cm-1": "1282i 169 258 260 363 545 731 744 892 967 1121 1155 1227 1397 1474 2914 2971 3251", "structure_Å": "C1 0.00 0.00 1.47; H2 0.68 -0.50 2.18; H3 -0.70 0.64 2.03; N4 -0.71 -1.02 0.64; H5 -0.84 -1.88 1.21; H6 -2.12 -1.04 0.54; Si(s) 0.96 0.98 0.12; Ti(s) -2.03 0.10 -1.04; Ti(s) 0.50 -2.11 -0.98"}}, "doubts": ["Some of these results are doubtful; see the notes after them."], "notes_on_the_results": {"doubts": ["CH2NH* moves an atom of the slab by 1.02 Å, so it doesn't simply lie on the face as that was cut.", "The top moves an atom of the slab by 0.95 Å, so it doesn't simply lie on the face as that was cut."]}, "run_times": ["a search for a fragment's poses with the learned potential PET-MAD (96 atoms): 177 s on 16 vCPUs (AMD EPYC).", "a search for a step's saddles with the learned potential PET-MAD (96 atoms): 1,002 s on 16 vCPUs (Intel Xeon).", "rev-vdW-DF2 search for a saddle and its ends in our DFT code, with the learned potential PET-MAD choosing the steps (96 atoms): 2,030 s on 16 vCPUs (Intel Xeon).", "rev-vdW-DF2 relaxation of a slab in our DFT code (90 atoms): 52 s on 16 vCPUs (Intel Xeon).", "rev-vdW-DF2 single point on a slab in our DFT code, with a search for lower electronic states, 3 runs (90 to 96 atoms): 31 to 294 s each on 16 vCPUs (AMD EPYC, Intel Xeon).", "r²SCAN+rVV10 single point on a slab in our DFT code, with a search for lower electronic states, 2 runs (90 to 96 atoms): 119 to 136 s each on 16 vCPUs (AMD EPYC).", "optB88-vdW single point on a slab in our DFT code, with a search for lower electronic states, 2 runs (90 to 96 atoms): 33 to 72 s each on 16 vCPUs (AMD EPYC, Intel Xeon).", "RPBE single point on a slab in our DFT code, with a search for lower electronic states, 2 runs (90 to 96 atoms): 44 to 48 s each on 16 vCPUs (AMD EPYC).", "searches for saddles and their ends with a learned potential, and not DFT (96 atoms): 20 s on one shared H100.", "rev-vdW-DF2 force constants of an adsorbate by finite differences in our DFT code (96 atoms): 1,049 s on 16 vCPUs (AMD EPYC)."]}